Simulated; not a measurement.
{"formula": "C9H10N4S2", "space_group": "P-1", "property": "point defect", "of": {"defect": "S vacancy", "site": ["S", "2i", 0.0573, 0.2968, 0.6726]}, "method": {"name": "r²SCAN+rVV10 supercell at one k-point, searched from several starting structures in PBEsol, corrected for its size, and set against HSE06's band edges", "program": "VASP 6.6.1, with our DFT code for the band edges and the permittivity, and pydefect 0.10.1 for the correction", "known_error": "Seven anion vacancies' levels were 0.6 eV from measured ones on average; formation energies were 0.5 eV off for Schottky and Frenkel pairs, nearly all in halides, and a like calculation of neutral oxygen vacancies was 0.8 eV off."}, "notes": ["Charges from +2 to −2 were calculated, in a supercell of 100 atoms whose images lie 9.8 Å apart. There, at one mean-value k-point, away from Γ, VASP relaxed 14 defect structures with PBEsol, and then, with r²SCAN+rVV10, the best at each charge that the defect held. A relaxation stops, often at its first step in the second functional, once it is predicted to gain under 4 meV more in the first or 8 meV in the second, and that gain is counted. One that runs out of steps may have up to 50 meV left. The size correction (after Kumagai and Oba) uses a static permittivity of 3.4 to 3.9 by axis. Of two sites it is on the one that is lowest at a charge of 0, by 0.17 eV in PBEsol. Its other charges were started only there, and on another site its levels may differ.", "Only the nearest neighbours are listed, so longer bonds may be left out.", "The remaining notes are on the crystal's structure and ground state.", "In a crystal of molecules, the gap in r²SCAN+rVV10 was typically 35 to 45% narrower than by G₀W₀ in our tests."], "caution": "Some of these results are doubtful; see the notes after them.", "values": {"stable_charges": null, "transition_levels": null, "formation_energy_with_fermi_level_at_valence_band_top_eV": null, "formation_energy_with_fermi_level_in_mid_gap_eV": null}, "structure": {"cell": {"a": 6.81, "b": 9.19, "c": 9.471, "alpha": 68.49, "beta": 72.32, "gamma": 73.67}, "sites": [["C", "2i", 0.0264, 0.176, 0.4811], ["C", "2i", 0.0875, 0.7186, 0.4414], ["C", "2i", 0.1881, 0.3624, 0.0768], ["C", "2i", 0.205, 0.0777, 0.0789], ["C", "2i", 0.2578, 0.2393, 0.0133], ["C", "2i", 0.2644, 0.1551, 0.607], ["C", "2i", 0.2729, 0.6456, 0.9447], ["C", "2i", 0.3871, 0.7151, 0.8038], ["C", "2i", 0.3945, 0.4344, 0.8433], ["H", "2i", 0.0308, 0.856, 0.5962], ["H", "2i", 0.0883, 0.3717, 0.1871], ["H", "2i", 0.0948, 0.063, 0.1918], ["H", "2i", 0.1328, 0.0578, 0.0004], ["H", "2i", 0.1859, 0.6993, 0.035], ["H", "2i", 0.2437, 0.6504, 0.4458], ["H", "2i", 0.3441, -0.0162, 0.0932], ["H", "2i", 0.4147, 0.8356, 0.7585], ["H", "2i", 0.4626, 0.1632, 0.7251], ["H", "2i", 0.4306, 0.958, 0.4016], ["N", "2i", 0.2241, 0.1044, 0.5072], ["N", "2i", 0.2768, 0.4875, 0.9667], ["N", "2i", 0.3879, 0.2851, 0.8668], ["N", "2i", 0.4437, 0.1064, 0.6566], ["S", "2i", 0.0573, 0.2968, 0.6726], ["S", "2i", 0.5057, 0.5845, 0.6939]], "relaxed_in": "r²SCAN+rVV10", "starting_structure": "a measured one from the Crystallography Open Database"}, "ground_state": {"method": "r²SCAN+rVV10", "program": "our DFT code", "energy_above_hull_meV_per_atom": 216, "magnetic_order": "none"}, "notes_on_the_results": {"notes": ["The band edges are HSE06's, by our DFT code, 4.2 eV apart. Aligned by the mean electrostatic potential, HSE06's valence-band top lies 0.42 eV below r²SCAN+rVV10's, and its conduction-band bottom 0.42 eV above r²SCAN+rVV10's, whose gap is 3.37 eV with the supercell's settings. Unless it is said below, a deep level stays put while those edges move, so its depth changes by that edge's shift.", "The defect's levels aren't settled, since at a charge of −2 the whole cell rearranged.", "The study goes on without counting those runs of the defect, so none of the numbers below is settled. That leaves no calculated state at a charge of −2, though one there may be stable. It may lie far lower, so any formation energy below may be far too high, and any charge beyond those that were calculated is a guess. As the Fermi level rises through the gap, the defect's charge goes from +1 to 0, then −1. (+1/0) lies 0.10 eV above the valence-band top and 4.11 eV below the conduction-band bottom. (0/−1) lies 3.35 eV above the valence-band top and 0.86 eV below the conduction-band bottom.", "At a charge of 0, one H atom nearby moves 2.2 Å, into the empty site, and then has 1 C at 1.08 Å, and two C have formed a bond of 1.51 Å. At a charge of −1, with one unpaired electron and 73% of the atoms' spin on two C, one H atom nearby moves 2.2 Å, into the empty site, and then has 1 C at 1.08 Å, and two C have formed a bond of 1.42 Å. At a charge of +1, with one unpaired electron and 67% of the atoms' spin on one N and one C, one H atom nearby moves 2.2 Å, into the empty site, and then has 1 C at 1.08 Å, and two C have formed a bond of 1.48 Å.", "Formation energy, not settled: 2.69 eV with the Fermi level in mid-gap (2.60 eV at the valence-band top and 1.83 eV at the conduction-band bottom), with a chemical potential, counted from the element at 0 K, of −0.09 eV for S, in equilibrium with elemental C, solid C₃H₆N₆, solid (NH₄)₂S₅ from the Materials Project and solid (NH₄)₂S from OQMD. By these energies the crystal can't form from H₂ and N₂ at 1000 K and 1 bar (−0.71 eV for H and −1.03 eV for N), so, of the growths that its competing phases allow, the one that needs the least of those gases is taken, whether or not it is the best. These energies put the crystal 216 meV per atom above its competing phases of other formulas, so it is taken as level with them, which narrows the chemical potentials' range or fixes them.", "At a charge of −1 the defect can capture a hole from the valence-band top, which frees 3.35 eV. Its luminescence isn't settled, since its levels aren't, so these numbers are only for information. The atoms then move, by 5.3 amu^½ Å in mass-weighted distance, and give 0.85 eV to phonons, so the emission peaks at 2.50 eV. Of that relaxation, 0.11 eV is the correction for the cell's size, mostly for the ions' polarisation beyond it. The motion and its forces are only those within the cell. By the forces that set off that motion, the phonons' mean energy is 125 meV, and so the Huang–Rhys factor is 6.8. That makes the band 0.77 eV wide at half its height in the cold, and 0.78 eV at 300 K. The two states' parabolas cross 1.8 eV up, which is the classical barrier to capture without light. Any error in HSE06's gap passes into these energies.", "At a charge of −2 at least one starting structure didn't settle, or rearranged the whole cell, and is left out. (+1/0) lies inside r²SCAN+rVV10's own valence band, and is in the gap only if it really stays put while that edge moves to HSE06's.", "These further numbers aren't settled. A state at a charge of −2 isn't counted, since the whole cell rearranged. If it is counted, then by r²SCAN+rVV10's own states, at +1, 0, −1 and −2, (−1/−2) lies 0.66 eV below the conduction-band bottom."]}, "run_times": {"this_property": ["Our DFT code, r²SCAN single point, 2 runs (50 atoms): 9 s (24 k-points) and 13 s (80 k-points) on 16 vCPUs (AMD EPYC).", "Our DFT code, r²SCAN single point with band energies, 4 runs (50 atoms): from 9 s (45 k-points, bands at 4 k-points) to 25 s (24 k-points, bands at 93 k-points) on 16 vCPUs (AMD EPYC), summing to 61 s.", "Our DFT code, HSE06 single point with band energies (50 atoms, 12 k-points, bands at 3 k-points): 2.4 min on 16 vCPUs (AMD EPYC).", "Our DFT code, r²SCAN DFPT Γ-point phonons, permittivity and Born charges with their ground state (50 atoms, 24 k-points, further k-points of its own for the field's response): 99 s on 16 vCPUs (AMD EPYC).", "pydefect, finite-size charge corrections, 18 runs: 2 to 4 s each on 4 vCPUs, summing to 42 s.", "Its runs, timed or not, include those on the perfect crystal, and any on an element, but not those behind its hull of competing phases."]}}